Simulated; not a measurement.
{"formula": "KCu4(AsO4)3", "space_group": "C2/c", "property": "effective masses", "method": {"name": "r²SCAN without spin–orbit coupling or phonons, as the bare bands' conductivity masses, averaged over each edge's carriers at 300 K", "program": "The DFT code and BoltzTraP2 26.3.1"}, "notes": ["A carrier's mass is the harmonic mean over directions.", "The distance to the next band is the least at one k-point, among the states within 0.1 eV of the edge.", "The moments are held in their order, which a real crystal may have lost at 300 K. Another order, even of nearly the same energy, can halve or double a heavy mass.", "Values are capped at 50 mₑ. A heavier mass is only rough, and the interpolation's noise can make it far too light.", "The remaining notes are on the crystal's structure and ground state.", "r²SCAN can choose the wrong magnetic order, or give one to a crystal that really has none."], "caution": "Some of these results are doubtful; see the notes after them.", "structure": {"cell": {"a": 12.295, "b": 12.421, "c": 7.425, "beta": 118.83}, "sites": [["K", "4e", 0, 0.0116, 0.25], ["Cu", "4e", 0, 0.4958, 0.25], ["Cu", "4e", 0, 0.7373, 0.25], ["Cu", "8f", 0.2247, 0.1568, 0.6434], ["As", "4e", 0, 0.2762, 0.25], ["As", "8f", 0.2328, 0.1195, 0.1237], ["O", "8f", 0.0479, 0.2022, 0.4645], ["O", "8f", 0.1015, 0.3768, 0.2583], ["O", "8f", 0.1144, 0.3862, 0.8231], ["O", "8f", 0.1465, 0.1674, 0.8811], ["O", "8f", 0.1823, 0.0046, 0.6351], ["O", "8f", 0.2226, 0.1944, 0.3048]], "relaxed_in": "r²SCAN", "starting_structure": "a calculated one from the Materials Project"}, "values": {"electron_mass_mₑ": 13, "electron_masses_by_direction_mₑ": {"at 8° from the normal to the bc plane": 4.5, "along b": "over 50", "at 8° from c": "over 50"}, "electron_density_of_states_mass_mₑ": 11, "effective_density_of_conduction_states_at_300_K_per_cm3": 8.8e+20, "distance_to_the_next_conduction_band_of_its_spin_eV": 0.0, "hole_mass_mₑ": 5.0, "hole_masses_by_direction_mₑ": {"along c": 1.9, "normal to the bc plane": 17, "along b": 44}, "hole_density_of_states_mass_mₑ": 5.0, "effective_density_of_valence_states_at_300_K_per_cm3": 2.8e+20, "distance_to_the_next_valence_band_of_its_spin_eV": 0.0}, "ground_state": {"method": "r²SCAN", "program": "dft", "energy_above_hull_meV_per_atom": 0, "magnetic_order": "antiferromagnetic"}, "notes_on_the_results": {"notes": ["Electrons: 4.55 mₑ at 8° from the normal to the bc plane, 75 along b and over 1300 at 8° from c, with a harmonic mean of 12.8. Their density-of-states mass, with all bands and valleys, is 10.7 mₑ. At the edge's own wavevector, the next band of its spin lies 0.21 eV higher. Among the states within 0.1 eV of the edge, that vertical distance falls to zero.", "The gap of these bands, 1.20 eV, is well under HSE06's, 3.80, but HSE06 can overstate the gaps of such compounds, so either may be the nearer.", "The magnetic cell is twice as large as the crystal's primitive cell. That folds the bands, so the next band can be the same one, brought from another wavevector.", "The interpolation failed our checks on a uniform k-mesh of 60 points, so these masses are from one of 144, with any finer points near the band edges.", "The remaining notes are on the crystal's structure and ground state.", "Without a U, the gap in r²SCAN of a compound with moments on an open d shell can be several times too narrow."], "on_the_method": {"known_error": "We have no test on magnets or on bands as narrow as its electrons' and holes', whose masses depend strongly on the functional, and whose real carriers often hop as small polarons."}}, "run_times": {"this_property": ["r²SCAN single point with band energies, 35 runs (80 atoms, 40 k-points, spin-polarised): from 55 s (bands at 1 k-point) to 6.4 min (bands at 116 k-points) on 16 vCPUs (AMD EPYC), summing to 2.8 h.", "BoltzTraP2, band interpolation and Boltzmann transport (80 atoms, 32 bands, 346 irreducible k-points): 5 s on 4 vCPUs (AMD EPYC).", "BoltzTraP2, band interpolation and Boltzmann transport (80 atoms, 32 bands, 1,805 irreducible k-points): 63 s on 32 vCPUs (AMD EPYC).", "Together these used 45 vCPU-hours."]}}